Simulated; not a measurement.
{"formula": "V3Ni4Pt4", "space_group": "Immm", "property": "magnetocrystalline anisotropy and orbital moments", "method": {"name": "r²SCAN with spin–orbit coupling, in the projected form, by second variation, summed by tetrahedra", "program": "dft", "known_error": "On 20 ferromagnetic metals in our tests, given their measured structures and orders, it had the measured easy direction for 16 and the anisotropy constant within a factor of two for 10, but another order can reverse its sign. r²SCAN has no unique form for spins that can tilt. On 60 random magnets with small cells, in the DFT code but with smearing, older PAW data and coarser k-meshes, the spin–orbit part in its multicollinear form, which we trust less, differed from the projected form's by a median of 21%, and had the other sign for 6. In the projected form, second variation came within 10% of self-consistent runs for 56 of the 58 of those that had both."}, "notes": ["The anisotropy is for 0 K, and includes the dipolar energy. We haven't tested the orbital moments against measurements.", "An element's sites are numbered as they come in the structure.", "The remaining notes are on the crystal's structure and ground state.", "r²SCAN can give a metal moments that are too large, or that the real one lacks, and can choose the wrong order."], "caution": "Some of these results are doubtful; see the notes after them.", "values": {"anisotropy_constant_MJ_per_m3": 0.55, "anisotropy_energy_meV_per_magnetic_atom": 0.25, "easy_axis": "c", "hard_axis": "b", "direction_is_clear_of_the_k_point_error": true, "spin_magnetisation_T": 0.13, "orbital_moments_μB": {"spins along c": {"V1": -0.001, "V2": 0.016, "Ni1": -0.001, "Ni2": 0.063, "Pt1": 0.017}, "spins along a": {"V1": 0.004, "V2": 0.026, "Ni1": -0.003, "Ni2": 0.062, "Pt1": 0.013}}}, "structure": {"cell": {"a": 2.666, "b": 3.646, "c": 29.178}, "sites": [["V", "2a", 0, 0, 0], ["V", "4i", 0, 0, 0.3641], ["Ni", "4i", 0, 0, 0.0935], ["Ni", "4i", 0, 0, 0.2698], ["Pt", "4i", 0, 0, 0.1823], ["Pt", "4i", 0, 0, 0.4521]], "relaxed_in": "r²SCAN", "starting_structure": "a calculated one from the Alexandria database"}, "ground_state": {"method": "r²SCAN", "program": "dft", "energy_above_hull_meV_per_atom": 51, "magnetic_order": "ferromagnetic", "kind_of_order_is_decided_in_this_method": false}, "notes_on_the_results": {"notes": ["Spin–orbit coupling is added to the collinear state by second variation. In r²SCAN the spin moments within atomic spheres are V1 −0.08, V2 0.03, Ni1 0.05, Ni2 0.72, Pt1 0.10 μB.", "The easiest direction is c. Spins along a cost 0.245 meV per magnetic atom more, and along b, the hardest, 0.577. The barrier between the first two is K = 0.55 MJ/m³, to within about 0.22 from the k-points and how they are summed.", "In meV per magnetic atom, the energy along a less that along c is made of +0.058 from spin–orbit coupling in second variation with smearing, +0.196 from removing the smearing and −0.008 from the dipolar fields between the atoms (without a sample's shape). Half the change in each element's spin–orbit energy is V −0.007, Ni −0.148, Pt +0.309. That splits what two elements cause together equally between them, and would add up to the first part if second order were exact. Here the shares add up to +0.155, which is far from it, so they are at best a rough guide to which element causes the anisotropy.", "Orbital moments are means over a site's atoms, projected on orthogonalised (Löwdin) atomic orbitals, in second variation, and positive where parallel to the atom's spin.", "The anisotropy field 2|K|/M would be 10.5 T and the hardness 6.29, but no field, magnetic hardness or energy product is given as a value where μ₀M is under 0.2 T.", "The elements' parts add up to far more than the first part, as second order isn't enough, so second variation may be far off a self-consistent result.", "The dipolar part is summed over the spin density of the run without spin–orbit coupling. It leaves out each atom's field on itself, taking an atom to be all the points that lie nearest to it.", "In its projected form, r²SCAN sees the spin density only along the direction that is being tested, so a tilt of the spins away from that direction has no exchange field.", "The finest k-mesh has 10,584 points. The directions' energies are summed on it by tetrahedra, which have no smearing but converge more slowly with the k-mesh. The density, the spin and orbital moments and the elements' shares have a Gaussian smearing of 0.1 eV. The PAW data and the cutoff, of 627 eV, are the defaults of the DFT code.", "The remaining notes are on the crystal's structure and ground state.", "The magnetic order is undecided, since the lowest states are too close to rank with confidence."]}, "run_times": {"this_property": ["r²SCAN single point (11 atoms, 392 k-points, spin-polarised): 69 s on 8 vCPUs (Intel Xeon).", "NumPy and SciPy, dipolar sum over the spin density: 6 s on 8 vCPUs (Intel Xeon).", "r²SCAN single point with force-theorem magnetic anisotropy, continued from the converged state, 3 runs (11 atoms, 392 k-points, spin-polarised): from 2.0 min to 12 min (10,584-point k-mesh for the non-self-consistent bands) on 8 vCPUs (Intel Xeon), summing to 21 min.", "Together these used 3.0 vCPU-hours."]}}